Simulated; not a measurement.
{"formula": "Cd2ZrF8·6H2O", "space_group": "C2/c", "property": "relaxed structure and formation energy", "method": {"name": "r²SCAN+rVV10", "program": "dft", "known_error": "On layered crystals in our tests, it missed measured formation enthalpies by 0.08 eV per atom and volumes by 1.9% on average. Its competing phases and elements may have used any of our builds. Put on one zero, their energies agreed within 0.13 meV per atom in nine of ten, but about one magnetic run in fifty ended in another state."}, "notes": ["The hull is built from a list of measured and predicted phases of these elements, in the same method. Most of those were relaxed by a learned potential and then loosely by DFT, which in a few left the potential's cell as it was.", "In our tests the cohesive energies of 22 transition metals missed by 0.4 eV per atom on average, and a compound carries its elements' errors in proportion.", "The formation energy leaves out zero-point energy, which matters with so much hydrogen.", "A label such as O1 counts that element's sites, in the structure's order.", "Our list of phases has no other structure of this formula, so none was compared.", "The gap in r²SCAN+rVV10 is typically 20 to 30% too narrow, by our tests."], "structure": {"cell": {"a": 11.388, "b": 8.15, "c": 12.602, "beta": 111.48}, "sites": [["Cd", "8f", 0.1767, 0.1189, 0.213], ["Zr", "4e", 0, 0.7644, 0.25], ["O", "8f", 0.0316, 0.3094, 0.1004], ["O", "8f", 0.1886, 0.2278, 0.3759], ["O", "8f", 0.2019, 0.0232, 0.0545], ["H", "8f", 0.0468, 0.3178, 0.0285], ["H", "8f", 0.0556, 0.4157, 0.1398], ["H", "8f", 0.1098, 0.2459, 0.3894], ["H", "8f", 0.1325, 0.0307, 0.98], ["H", "8f", 0.2253, 0.4169, 0.9507], ["H", "8f", 0.2366, 0.33, 0.4015], ["F", "8f", 0.0092, 0.0311, 0.8567], ["F", "8f", 0.0905, 0.3191, 0.9182], ["F", "8f", 0.1096, 0.4318, 0.7275], ["F", "8f", 0.1876, 0.1479, 0.7868]], "relaxed_in": "r²SCAN+rVV10", "before_relaxation": {"source": "a calculated one from the Materials Project", "space_group": "C2/c", "cell": {"a": 11.618, "b": 8.379, "c": 12.831, "beta": 111.23}, "sites": [["Cd", "8f", 0.1781, 0.1139, 0.2113], ["Zr", "4e", 0, 0.7648, 0.25], ["O", "8f", 0.0295, 0.3006, 0.1067], ["O", "8f", 0.1966, 0.2247, 0.3747], ["O", "8f", 0.2055, 0.0284, 0.0525], ["H", "8f", 0.0399, 0.3051, 0.0331], ["H", "8f", 0.0539, 0.4072, 0.1422], ["H", "8f", 0.1188, 0.2316, 0.3893], ["H", "8f", 0.1348, 0.0393, 0.9802], ["H", "8f", 0.2244, 0.4068, 0.952], ["H", "8f", 0.2357, 0.3309, 0.3965], ["F", "8f", 0.0097, 0.0334, 0.8575], ["F", "8f", 0.0879, 0.3149, 0.9194], ["F", "8f", 0.1077, 0.4309, 0.7266], ["F", "8f", 0.185, 0.1484, 0.7857]]}}, "values": {"formation_energy_eV_per_atom": -1.913, "energy_above_hull_meV_per_atom": 0, "cohesive_energy_eV_per_atom": 4.01, "band_gap_eV": 5.27, "gap_is_direct": false, "least_direct_gap_eV": 5.33, "density_g_per_cm3": 3.52, "volume_Å3_per_atom": 9.38, "magnetic_order": "none", "dimensions_of_bonding": 2, "is_polar": false, "nearest_neighbours_Å": {"O–H": 0.98, "H–F": 1.63, "Zr–F": 2.1, "Cd–O": 2.19}, "neighbours": {"Cd": "3 O (1 at 2.19, 1 at 2.26 and 1 at 2.33 Å) and 4 F at 2.31 to 2.45 Å [distorted CdO₃F₄ pentagonal bipyramid]", "Zr": "8 F at 2.10 to 2.14 Å [ZrF₈ square antiprism]", "O1, O2 and O3": "2 H at 0.98 to 0.99 Å (104 to 108° apart) and 1 Cd at 2.19 to 2.33 Å", "H1, H2, H4 and H5": "1 O at 0.98 to 0.99 Å, facing 1 F at 1.63 to 1.67 Å (O–H···F 163 to 175°)", "H3 and H6": "1 O at 0.98 Å, facing 1 O at 1.73 to 1.74 Å (O–H···O 170 to 171°)", "F1 and F3": "1 H at 1.63 to 1.67 Å (bonded to another atom), 1 Zr at 2.11 to 2.12 Å and 1 Cd at 2.31 to 2.32 Å (Zr–F–Cd 110 to 115°)", "F2": "2 H at 1.64 Å (bonded to other atoms) and 1 Zr at 2.10 Å", "F4": "1 Zr at 2.14 Å and 2 Cd at 2.35 and 2.45 Å"}, "shortest_distances_of_other_pairs_Å": {"Cd–Zr": 3.65}, "lowest_mixture_of_other_formulas": [{"formula": "ZrF4·3H2O", "space_group": "P-1", "share_of_atoms": 0.483, "formation_energy_eV_per_atom": -2.16, "structure_is_from": "the Materials Project"}, {"formula": "H2O", "space_group": "R-3", "share_of_atoms": 0.31, "formation_energy_eV_per_atom": -1.067, "structure_is_from": "the Materials Project"}, {"formula": "CdF2", "space_group": "Fm-3m", "share_of_atoms": 0.207, "formation_energy_eV_per_atom": -2.529, "structure_is_from": "the Materials Project"}], "energy_above_that_mixture_meV_per_atom": -15}, "measured": ["Measured: density 3.3 g/cm³."], "notes_on_the_results": {"notes": ["DFT reaches this structure both by itself and after a learned potential has taken the relaxation's first steps. No distortion of lower symmetry was looked for, except any that an order of spins or orbitals brings, so the crystal may be unstable against one.", "Through its 3 O and 4 F, Cd shares edges with 2 Zr, and corners with 2 Cd. Through its 8 F, Zr shares edges with 4 Cd.", "The strongest bonds, judged by their lengths, form layers, and the shortest contact between those is H–F at 1.64 Å. Between atoms other than H it is O–F at 2.62 Å.", "The formation energy is relative to hcp Cd, ω-Zr (lower in r²SCAN+rVV10 than its usual form), O₂ molecules, H₂ molecules and F₂ molecules.", "The relaxed crystal is itself among the listed phases, one from the Materials Project, and the Materials Project or the COD lists a sample in its space group.", "No moments survive from a start with parallel spins.", "The band gap is indirect, from the zone-boundary point k = (1, 0, 0) to Γ. The least direct gap lies at Γ. Here k is in the reciprocal axes of the conventional cell."]}, "run_times": {"relaxation_and_ground_state": ["The learned potential PET-MAD, first guess at the structure, which DFT may not use (58 atoms): 20 s on 4 vCPUs (AMD EPYC).", "r²SCAN+rVV10 single point, 2 runs (58 atoms, 24 k-points, spin-polarised): 15 to 16 s each on 16 vCPUs (AMD EPYC).", "r²SCAN+rVV10 relaxation, 3 runs (58 atoms): from 16 s (15 k-points, 8 steps) to 33 s (24 k-points, 9 steps) on 16 vCPUs (AMD EPYC), summing to 70 s.", "r²SCAN+rVV10 single point with band energies, 2 runs (58 atoms, 24 k-points): 13 s (bands at 14 k-points) and 22 s (bands at 50 k-points) on 16 vCPUs (AMD EPYC).", "Together these used 38 vCPU-minutes."]}}